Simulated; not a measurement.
{"title": "Selective deposition: H₂ [hydrogen] on what Ru(C₆H₆)(chd) [(benzene)(1,3-cyclohexadiene)ruthenium] leaves on wurtzite CoO(0001) with 5.7 bridging OH per nm² (a model of cobalt's native oxide)", "notation": "A star marks what is bound to the surface. ·H marks a molecule or ligand that has taken up a hydrogen. C₆H₆ is benzene and chd is 1,3-cyclohexadiene. Where an atom is called the face's, it may be the fragment's.", "series": [{"series": "Selective deposition: H₂ [hydrogen] on what Ru(C₆H₆)(chd) [(benzene)(1,3-cyclohexadiene)ruthenium] leaves on each surface", "what_changes": "the surface"}, {"series": "Selective deposition: H₂ [hydrogen] on what each precursor leaves on wurtzite CoO(0001) with 5.7 bridging OH per nm² (a model of cobalt's native oxide)", "what_changes": "the precursor"}, {"series": "Selective deposition: each co-reactant on what Ru(C₆H₆)(chd) [(benzene)(1,3-cyclohexadiene)ruthenium] leaves on wurtzite CoO(0001) with 5.7 bridging OH per nm² (a model of cobalt's native oxide)", "what_changes": "the co-reactant"}], "method": {"slab": "The slab was cut from the bulk crystal, with 3 bilayers, an OH across each pair of top Co, and H on half of its back's O, so that every Co is Co(II) with four bonds. The whole slab was relaxed, and its lowest bilayer then held. An anneal with a learned potential moved half of the OH to other pairs, which r²SCAN+rVV10 found lower. Its moments are opposed, in the lowest collinear order that a search found, and its lattice is kept hexagonal. It carries the product of the fastest first reaction that was found, Ru(C₆H₆)(chd) → RuC₆H₈* + C₆H₆*, and then C₆H₆ leaves to the gas. For this record DFT relaxed all but the 40 held atoms of the slab's 135 (Co₄₈RuC₆H₂₄O₅₆), in a periodic cell of 12.74 by 12.74 Å at 120° (1.40 nm²) that is 27.5 Å high.", "dft": "Plane-wave PAW DFT in our DFT code, with a cutoff of 540 eV (around which the plane waves fade out), the Γ point alone, Gaussian smearing of 0.01 eV and a dipole correction. Each gas is one molecule in a box, at the same cutoff. Structures were converged on r²SCAN+rVV10's own forces, to 0.03 eV/Å unless a doubt says otherwise, by our optimiser, in which a learned potential only chooses the next point. Each energy is then a single point with a search for lower electronic states, magnetic ones included. That search keeps the slab's magnetic order. The values in HSE06-D3(BJ), optB88-vdW and rev-vdW-DF2 are such single points on r²SCAN+rVV10's structures, and not those methods' own minima or saddles. ωB97M-V was run only where r²SCAN+rVV10 gives the slab a gap of over 1.2 eV in all the states concerned.", "search_for_poses": "The bound state is the lowest unreacted one that the searches for reactions met, so only places near the reacting sites were tried.", "search_for_reactions": "The sorts of reaction were chosen by rule, from the molecule's groups and the face's sites. Each was searched with the potential PET-MAD (PET-MAD-S 1.6, learned from r²SCAN without spin), with D3(BJ) added, from many docked starts at a few sites of each kind, by climbing from half-made bonds and by driving them. A second search with a learned potential proposed further paths. DFT followed the likeliest paths of the likeliest sorts, going by their tops and by how firmly their products are held. A product is its own path's, and a lower one may lie at another site. A saddle has a negative curvature in DFT, and was followed down on both sides. No barrier was searched for between the gas, the bound state and a path's own start. A lower path, or another reaction altogether, may exist.", "warnings": "The optimiser's points go through the program's interface for dynamics, which can warn of a trajectory's energy whenever the search jumps to an unrelated structure. A real change of electronic state at a given structure shows against its single point, and is then listed as a doubt.", "states": "All of these are r²SCAN+rVV10's, unless a key names another method. An atom's number is its place in the cell, and a bonded neighbour is any atom within about 1.3 times the sum of the covalent radii, which at a saddle can be a mere contact. Energies count from the surface before the step, with any arriving gas far away. An imaginary wavenumber is from DFT's curvature along a direction that the optimiser's model gave, so its size is a lower limit. Atoms' moments are Hirshfeld's. A slab's gap and edges are those of the whole thin slab at its k-points, surface states and underside included, so they aren't the material's own. Where a molecule has no bound empty level, its LUMO is a state of its box. The dipole is the whole cell's, and is positive where its positive end is on top. Lists of vibrations hold the other atoms still, and so can give a smaller imaginary one. Positions are those of the molecule and the atoms that hold it, with the vacuum along +z."}, "known_errors": ["This method's transition states missed our check against measurements: r²SCAN+rVV10 put 18 of 19, mostly of small molecules on silicon and metals, lower against the gas than experiments do, and was off by 0.38 eV on average (76% of their mean size, or 3.7 decades in a rate at 250 °C), and rev-vdW-DF2 by 0.30 eV (59%). A second check judged r²SCAN+rVV10's mean errors by pass marks that we fixed beforehand. Its measurements are mostly of small molecules, and its desorptions mostly of weakly bound ones, near 200 K. The 55 free-energy barriers to desorption from metals were 22% off, mostly too high, which passes, but is no better than guessing one value for all (rev-vdW-DF2 was 30% off, mostly too low, and misses). Without Au and Ag r²SCAN+rVV10's error is 32%, which would miss. The 31 on bare oxides and graphite were 18% off, which passes (rev-vdW-DF2 was 29% off, and misses). The 20 prefactors of desorption were 1.5 decades off, mostly too high, which only just passes, but is no better than guessing one value for all. The 16 free-energy barriers to a first reaction on metals were 26% off, mostly too low, which misses (rev-vdW-DF2 was 26% off, mostly too low, and misses). The 14 free-energy barriers to a layer's decomposition on metals were 51% off, mostly too high, which misses, and is no better than guessing one value for all (rev-vdW-DF2 was 50% off, and misses). The worst was four times too high, in a perfect layer that left its fragments no free site, and 3 more layers gave no value. The 10 chances that a precursor reacts at a collision were 4.2 decades off, too high in 8, which misses, and is no better than guessing one value for all (rev-vdW-DF2 was 4.0 decades off, too high in 8, and misses). About half of those references are our estimates from the dose that saturates a face, whereas the calculation is for its best site. The 12 chances that H₂ or CH₄ reacts at a collision with a metal were 1.6 decades off, too high in 12, which passes (rev-vdW-DF2 was 1.0 decades off, too high in 10, and passes). The 43 full layers' densities were 27% off, which misses. On metals the outcome was right for 42 of 43 molecules that react on heating, and 18 of 27 that leave whole, which misses. Another 5 of its slowest cases hadn't ended. No rate was checked for a precursor of Mo, Ru or Hf, on a native oxide, or for any precursor on a layer.", "In r²SCAN+rVV10, 39 bound states moved by 0.02 eV on average (1% of the binding), and by 0.2 eV at most. The tops of 34 fastest reactions moved by 0.11 eV (11% of the barrier): four were lower by 0.1 to 0.5 eV, and three were higher, the worst by 0.8 and 1.2 eV. Once a slower reaction's top fell by 0.5 eV, which made it the fastest. Both searches share their potentials and their rules for sites, so they can miss the same path.", "Four cases with cobalt's spin, three of them on its oxide, were repeated in VASP as r²SCAN+rVV10 single points. Of their 14 energies, 12 agree within 0.03 eV (by 1% of their mean size, on average). The other two are 0.4 and 1.1 eV higher in VASP (32% and 24%), which kept another spin in the first, and probably another electronic state in the second. Two repeats on the metal didn't finish.", "Outside the rates, energies are electronic ones, extrapolated to no smearing, with no zero-point, thermal or entropy terms and no spin–orbit coupling. They hold for this slab and coverage, and the slab's size wasn't varied for this case.", "The face is one ideal slab, without steps, defects or impurities other than any that its description names, and it carries one such molecule in each cell.", "These are calculated steps on ideal slabs, and no forecast of whether or where a film grows, even where the methods agree. A rule that we built on such steps called 22 of 50 published cases of selective deposition rightly (44%), where always saying “no selectivity” gets 25.", "On the cobalt oxide, rev-vdW-DF2 and optB88-vdW nearly close the slab's gap (to 0.1 and 0.2 eV, against 0.9 in r²SCAN+rVV10 and 2.6 in HSE06-D3(BJ)), so their values there deserve less trust. For two layers' loss by heat they put the products 0.4 to 1.1 eV (18 to 36%) below r²SCAN+rVV10's, where HSE06-D3(BJ) put them 0.3 eV above."], "doubts": ["A real native oxide is disordered, has the metal beneath it, and is closer to Co(OH)₂ and rock-salt CoO, whose Co has six bonds. Wurtzite stands in for those because a rock-salt slab had several orbital states within about 0.1 eV, between which repeated runs differed. No Hubbard U is applied to Co.", "The fragment is taken as given. By r²SCAN+rVV10 at 250 °C and 10 Pa it forms at 10^-1.0 s⁻¹ for each site. That first reaction has doubts of its own.", "Some of these results are doubtful; see the notes after them."], "binding": {"value": {"quantity": "adsorption energy, which is negative where it binds. With its sign turned it's the barrier to desorption, if none lies in the way of adsorption", "eV": {"r²SCAN+rVV10": -0.12, "HSE06-D3(BJ)": -0.15, "optB88-vdW": -0.18, "rev-vdW-DF2": -0.16}, "agreement": "The slab's 4 methods with dispersion agree on the sign, and span 0.06 eV, or 50% of r²SCAN+rVV10's value."}, "held_by": "no bond or hydrogen bond, going by distances", "shortest_distances_Å": {"its H to the face's Co": 2.9}, "states": {"the surface alone": {"bonded_neighbours_Å": {"Co83": "O67 1.94, O79 1.94, O68 1.95, O109 1.99", "Co95": "O79 1.95, O117 1.99, O80 1.99, O75 2.01"}, "bader_charges_e": {"Co83": 1.27, "Co95": 1.28}, "moments_muB": {"cell": 0.0, "Co87": -2.56, "Co85": -2.56, "Co86": 2.56, "Co96": -2.55}, "gap_eV": {"r²SCAN+rVV10": 0.66, "HSE06-D3(BJ)": 2.04}, "band_edges_from_the_vacuum_eV": {"r²SCAN+rVV10": {"highest_filled": -3.73, "lowest_empty": -3.07}, "HSE06-D3(BJ)": {"highest_filled": -4.65, "lowest_empty": -2.6}}, "dipole_e_Å": -0.58}, "the free molecule": {"bonded_neighbours_Å": {"H136": "H137 0.74", "H137": "H136 0.74"}, "bader_charges_e": {"H136": 0.0, "H137": 0.0}, "homo_lumo_gap_eV": {"r²SCAN+rVV10": 10.91, "HSE06-D3(BJ)": 11.49}}, "the bound molecule": {"bonded_neighbours_Å": {"Co83": "O67 1.94, O79 1.94, O68 1.95, O109 2.01", "Co95": "O79 1.96, O80 1.99, O117 1.99, O75 2.00", "H136": "H137 0.75", "H137": "H136 0.75"}, "bader_charges_e": {"Co83": 1.26, "Co95": 1.28, "H136": -0.03, "H137": 0.01, "sum over the atoms from the gas": -0.01}, "moments_muB": {"cell": 0.0, "Co85": -2.56, "Co86": 2.56, "Co95": 2.55, "Co87": -2.55}, "gap_eV": {"r²SCAN+rVV10": 0.82, "HSE06-D3(BJ)": 2.21}, "dipole_e_Å": -0.54}}, "vibrations": {"method": "r²SCAN+rVV10, harmonic, with imaginary wavenumbers written as negative", "moving_atoms": "H2", "zero_point_energy_less_the_reactants_eV": 0.06, "wavenumbers_per_cm": [4307, 332, 293, 171, 152, 126]}, "positions_Å": "O67 11.04 6.68 12.03; O68 9.34 9.31 12.06; O75 4.86 6.15 12.05; O79 7.89 6.51 12.45; O80 6.28 9.32 12.39; Co83 9.50 7.53 12.85; Co95 6.20 7.39 12.87; O109 10.49 8.59 14.24; O117 4.77 7.47 14.27; H136 7.37 8.26 15.38; H137 8.10 8.37 15.30"}, "reactions": [{"sort": "displacement of the fragment's chd", "equation": "Ru(chd)* + H₂ → Ru(H₂)* + chd, with the co-reactant's H–H bond parted", "reacting_bonds": {"where_the_path's_search_began": "at the grafted Ru", "bonds_to_form": ["Ru121–H137"], "bonds_to_break": ["Ru121–C124", "Ru121–C125", "Ru121–C126", "Ru121–C127"], "pairs_that_the_search_drew_together": ["Ru121–H136"], "bonds_free_to_break_or_stay": ["H136–H137"]}, "outcome": "One saddle was found on the path. After that the atoms had to be dragged into the product's bonding, and fell out of it when they were let go, so the path's end is no minimum. The path's end lies 0.16 eV above the saddle, so the whole step needs more than its barrier. Another proposed path has a saddle 0.30 eV lower in r²SCAN+rVV10, but was passed over, as its product was poorer or its other stages higher or not found. The product has a lower form, which a learned potential found and DFT relaxed, and the way to it wasn't calculated.", "doubts": ["Some of these results are doubtful; see the notes after them."], "values": [{"quantity": "barrier, from the bound molecule to the highest saddle", "eV": {"r²SCAN+rVV10": 1.56, "HSE06-D3(BJ)": 1.52, "optB88-vdW": 1.59, "rev-vdW-DF2": 1.59}, "agreement": "The slab's 4 methods with dispersion span 0.07 eV, or 4% of r²SCAN+rVV10's value."}, {"quantity": "energy of the highest saddle, from the reactants apart", "eV": {"r²SCAN+rVV10": 1.44, "HSE06-D3(BJ)": 1.37, "optB88-vdW": 1.41, "rev-vdW-DF2": 1.43}, "agreement": "The slab's 4 methods with dispersion agree on the sign, and span 0.07 eV, or 5% of r²SCAN+rVV10's value."}, {"quantity": "reaction energy with the by-product in the gas, from the reactants apart", "eV": {"r²SCAN+rVV10": 1.86, "HSE06-D3(BJ)": 1.91, "optB88-vdW": 1.52, "rev-vdW-DF2": 1.47}, "agreement": "The slab's 4 methods with dispersion agree on the sign, and span 0.44 eV, or 24% of r²SCAN+rVV10's value."}, {"quantity": "the same, with the product in its settled form", "eV": {"r²SCAN+rVV10": 1.18, "HSE06-D3(BJ)": 1.36, "optB88-vdW": 1.08, "rev-vdW-DF2": 1.03}, "agreement": "The slab's 4 methods with dispersion agree on the sign, and span 0.33 eV, or 28% of r²SCAN+rVV10's value."}], "notes": ["Where two minima follow each other on the path, the saddle between them wasn't located. They can differ in conformation or in bonding."], "states": [{"state": "the path's start", "is": "a minimum", "energy_eV": -0.08, "lengths_Å": {"Ru121–H137": 3.85, "Ru121–C124": 2.11, "Ru121–C125": 2.11, "Ru121–C126": 2.11, "Ru121–C127": 2.09, "Ru121–H136": 3.14, "H136–H137": 0.75}, "bonded_neighbours_Å": {"Ru121": "C127 2.09, C125 2.11, C126 2.11, C124 2.11, O115 2.16, O113 2.19, Co94 2.50", "C124": "H132 1.09, C125 1.42, C123 1.52, Ru121 2.11", "C125": "H133 1.09, C124 1.42, C126 1.43, Ru121 2.11", "C126": "H134 1.09, C127 1.42, C125 1.43, Ru121 2.11", "C127": "H135 1.09, C126 1.42, C122 1.52, Ru121 2.09", "H136": "H137 0.75", "H137": "H136 0.75"}, "bader_charges_e": {"Ru121": 0.61, "C124": -0.1, "C125": -0.11, "C126": -0.13, "C127": -0.09, "H136": 0.0, "H137": -0.01, "sum over the atoms from the gas": -0.01}, "moments_muB": {"cell": 0.0, "Co86": 2.56, "Co85": -2.56, "Co87": -2.56, "Co88": 2.55}, "gap_eV": {"r²SCAN+rVV10": 0.67, "HSE06-D3(BJ)": 2.06}, "dipole_e_Å": -0.58}, {"state": "the saddle", "is": "a saddle", "energy_eV": 1.44, "lengths_Å": {"Ru121–H137": 1.74, "Ru121–C124": 3.04, "Ru121–C125": 2.63, "Ru121–C126": 2.12, "Ru121–C127": 2.05, "Ru121–H136": 1.69, "H136–H137": 0.91}, "angles_deg": {"C124–Ru121–H137": 110, "C125–Ru121–H137": 134, "C126–Ru121–H137": 160, "C127–Ru121–H137": 124, "H136–H137–Ru121": 71}, "imaginary_wavenumber_per_cm": 116, "bonded_neighbours_Å": {"Ru121": "H136 1.69, H137 1.74, C127 2.05, C126 2.12, O113 2.12, O115 2.24", "C124": "H132 1.09, C125 1.35, C123 1.50", "C125": "H133 1.09, C124 1.35, C126 1.46", "C126": "H134 1.11, C125 1.46, C127 1.46, Ru121 2.12, Co94 2.30", "C127": "H135 1.10, C126 1.46, C122 1.51, Ru121 2.05", "H136": "H137 0.91, Ru121 1.69", "H137": "H136 0.91, Ru121 1.74"}, "bader_charges_e": {"Ru121": 0.69, "C124": -0.06, "C125": -0.07, "C126": -0.25, "C127": -0.08, "H136": -0.04, "H137": -0.08}, "moments_muB": {"cell": 0.0, "Co88": 2.56, "Co87": -2.56, "Co86": 2.56, "Co85": -2.55}, "gap_eV": {"r²SCAN+rVV10": 0.57, "HSE06-D3(BJ)": 1.65}, "dipole_e_Å": -0.65, "other_bonds_since_the_reactants": "Co94–C126 formed"}, {"state": "intermediate 1", "is": "a minimum", "energy_eV": 0.0, "lengths_Å": {"Ru121–H137": 1.72, "Ru121–C124": 3.75, "Ru121–C125": 3.25, "Ru121–C126": 2.25, "Ru121–C127": 2.11, "Ru121–H136": 1.57, "H136–H137": 1.87}, "other_bonds_since_the_reactants": "Co89–H137 formed, and Co89–O113 parted"}, {"state": "the path's end", "is": "no minimum, but the point to which the atoms were dragged", "energy_eV": 1.6, "lengths_Å": {"Ru121–H137": 1.64, "Ru121–C124": 4.71, "Ru121–C125": 4.15, "Ru121–C126": 3.9, "Ru121–C127": 4.55, "Ru121–H136": 1.57, "H136–H137": 2.21}, "other_bonds_since_the_reactants": "Co89–H137 formed, and Co89–O113 parted"}, {"state": "the surface after the step", "is": "a minimum", "lengths_Å": {"Ru121–H137": 1.64, "Ru121–H136": 1.58, "H136–H137": 2.24}, "bonded_neighbours_Å": {"Ru121": "H136 1.58, H137 1.64, O115 2.04, O113 2.15, Co94 2.45", "H136": "Ru121 1.58", "H137": "Ru121 1.64, Co89 1.73"}, "bader_charges_e": {"Ru121": 0.65, "H136": -0.18, "H137": -0.25}, "moments_muB": {"cell": 0.0, "Co85": -2.56, "Co86": 2.56, "Co88": 2.56, "Co87": -2.56}, "gap_eV": {"r²SCAN+rVV10": 0.81, "HSE06-D3(BJ)": 2.07}, "band_edges_from_the_vacuum_eV": {"r²SCAN+rVV10": {"highest_filled": -4.24, "lowest_empty": -3.43}, "HSE06-D3(BJ)": {"highest_filled": -4.99, "lowest_empty": -2.93}}, "dipole_e_Å": -0.86, "other_bonds_since_the_reactants": "Co89–H137 formed, and Co89–O113 parted"}, {"state": "the leaving gas", "is": "a molecule of C₆H₈", "bonded_neighbours_Å": {"C124": "H132 1.08, C125 1.34, C123 1.50", "C125": "H133 1.08, C124 1.34, C126 1.46", "C126": "H134 1.08, C127 1.34, C125 1.46", "C127": "H135 1.08, C126 1.34, C122 1.50"}, "bader_charges_e": {"C124": -0.04, "C125": -0.03, "C126": -0.03, "C127": -0.04}, "homo_lumo_gap_eV": {"r²SCAN+rVV10": 3.75, "HSE06-D3(BJ)": 4.6}}, {"state": "the settled product", "bonded_neighbours_Å": {"Ru121": "H136 1.75, H137 1.80, O113 2.04, O115 2.05", "H136": "Ru121 1.75, Co94 1.79", "H137": "Co89 1.71, Ru121 1.80"}, "bader_charges_e": {"Ru121": 0.76, "H136": -0.37, "H137": -0.37}, "moments_muB": {"cell": -2.0, "Co86": 2.56, "Co88": 2.56, "Co87": -2.56, "Co85": -2.56}, "gap_eV": {"r²SCAN+rVV10": 0.71, "HSE06-D3(BJ)": 2.27}, "dipole_e_Å": -0.8}], "vibrations_at_its_top": {"method": "r²SCAN+rVV10, harmonic, with imaginary wavenumbers written as negative", "moving_atoms": "C6H12O2Ru", "zero_point_energy_less_the_reactants_eV": 0.11, "wavenumbers_per_cm": [3759, 3630, 3138, 3093, 3040, 3023, 2999, 2983, 2962, 2840, 2396, 1776, 1618, 1475, 1460, 1421, 1381, 1354, 1316, 1298, 1255, 1197, 1166, 1107, 1061, 1038, 1018, 972, 960, 949, 917, 903, 880, 856, 836, 810, 772, 747, 714, 647, 585, 565, 561, 535, 515, 480, 466, 431, 413, 365, 326, 322, 260, 223, 177, 162, 112, 109, 95, 81, 51, 34, -178]}, "positions_Å": {"the saddle": "Co94 7.87 4.69 13.00; O113 7.91 2.05 14.31; O115 5.03 4.70 14.79; Ru121 6.98 3.70 15.26; C122 9.10 4.26 17.45; C123 7.95 5.04 18.10; C124 7.33 6.04 17.17; C125 7.66 6.16 15.86; C126 8.49 5.19 15.16; C127 8.88 4.03 15.97; H128 10.03 4.82 17.58; H129 9.24 3.31 17.96; H130 7.18 4.35 18.46; H131 8.31 5.56 18.99; H132 6.61 6.73 17.59; H133 7.20 6.97 15.28; H134 9.21 5.59 14.42; H135 9.64 3.39 15.51; H136 6.63 2.54 16.44; H137 5.86 2.55 15.94", "the surface after the step": "Co89 6.43 1.77 12.88; Co94 7.97 4.61 12.73; O113 9.03 2.63 14.70; O115 5.24 4.41 14.72; Ru121 7.05 3.47 14.69; H136 7.33 3.24 16.23; H137 6.57 1.90 14.60"}, "notes_on_the_results": {"doubts": ["Another proposed path, which might be lower, came to nothing in DFT. The path has a hump, at which no saddle was found."]}}, {"sort": "transfer of its hydrogen to the fragment's chd", "equation": "Ru(chd)* + H₂ → RuH(chd·H)*", "reacting_bonds": {"where_the_path's_search_began": "with its hydrogen going to a CH bonded to two C and one Ru", "bonds_to_form": ["H137–C127", "Ru121–H136"], "bonds_to_break": ["H136–H137"], "bonds_free_to_break_or_stay": ["Ru121–C127"]}, "outcome": "Two saddles were found on the path.", "values": [{"quantity": "barrier, from the bound molecule to the highest saddle", "eV": {"r²SCAN+rVV10": 0.4, "HSE06-D3(BJ)": 0.31, "optB88-vdW": 0.72, "rev-vdW-DF2": 0.66}, "agreement": "The slab's 4 methods with dispersion span 0.41 eV, or 102% of r²SCAN+rVV10's value."}, {"quantity": "energy of the highest saddle, from the reactants apart", "eV": {"r²SCAN+rVV10": 0.28, "HSE06-D3(BJ)": 0.16, "optB88-vdW": 0.55, "rev-vdW-DF2": 0.5}, "agreement": "The slab's 4 methods with dispersion agree on the sign, and span 0.39 eV, or 139% of r²SCAN+rVV10's value."}, {"quantity": "reaction energy with all the products on the surface, from the reactants apart", "eV": {"r²SCAN+rVV10": 0.13, "HSE06-D3(BJ)": -0.05, "optB88-vdW": 0.38, "rev-vdW-DF2": 0.34}, "agreement": "The slab's 4 methods with dispersion disagree on the sign, and span 0.43 eV, or 331% of r²SCAN+rVV10's value."}], "notes": ["Where two minima follow each other on the path, the saddle between them wasn't located. They can differ in conformation or in bonding."], "states": [{"state": "saddle 2", "is": "a saddle", "energy_eV": 0.28, "lengths_Å": {"H137–C127": 1.62, "Ru121–H136": 1.64, "H136–H137": 2.01, "Ru121–C127": 2.18}, "angles_deg": {"H136–H137–C127": 133, "Ru121–C127–H137": 47, "H137–H136–Ru121": 50, "C127–Ru121–H136": 121}, "imaginary_wavenumber_per_cm": 502, "bonded_neighbours_Å": {"Ru121": "H137 1.59, H136 1.64, C125 2.12, C124 2.14, C127 2.18, C126 2.19, O113 2.16, O115 2.20, Co94 2.75", "C127": "H135 1.09, C126 1.46, C122 1.53, Ru121 2.18", "H136": "Ru121 1.64", "H137": "Ru121 1.59"}, "bader_charges_e": {"Ru121": 0.78, "C127": -0.06, "H136": -0.28, "H137": -0.04, "sum over the atoms from the gas": -0.33}, "moments_muB": {"cell": 0.0, "Co86": 2.56, "Co87": -2.56, "Co88": 2.56, "Co85": -2.56}, "gap_eV": {"r²SCAN+rVV10": 0.95, "HSE06-D3(BJ)": 2.17}, "dipole_e_Å": -0.78}, {"state": "the path's end", "is": "a minimum", "energy_eV": 0.13, "lengths_Å": {"H137–C127": 1.21, "Ru121–H136": 1.65, "H136–H137": 2.34, "Ru121–C127": 2.3}, "bonded_neighbours_Å": {"Ru121": "H136 1.65, H137 1.77, C125 2.11, C124 2.13, C126 2.15, C127 2.30, O115 2.13, O113 2.18, Co94 2.69", "C127": "H135 1.09, H137 1.21, C126 1.49, C122 1.53, Ru121 2.30", "H136": "Ru121 1.65", "H137": "C127 1.21, Ru121 1.77"}, "bader_charges_e": {"Ru121": 0.79, "C127": -0.02, "H136": -0.31, "H137": -0.04, "sum over the atoms from the gas": -0.35}, "moments_muB": {"cell": 0.0, "Co87": -2.56, "Co86": 2.56, "Co96": -2.55, "Co88": 2.55}, "gap_eV": {"r²SCAN+rVV10": 0.86, "HSE06-D3(BJ)": 1.98}, "dipole_e_Å": -0.7, "other_bonds_since_the_reactants": "Ru121–H137 formed"}]}], "rates": {"about": "Rates are by transition-state theory, from each named method's energies on r²SCAN+rVV10's structures, with a value for each temperature. The spread is the range of the methods' logarithms. rev-vdW-DF2 and optB88-vdW are close kin, so their agreement shows little. Gases are ideal, with their translation, rigid rotation, symmetry number and spin. Calculated vibrations are r²SCAN+rVV10's harmonic ones, of the whole molecule and of the surface's light atoms that it engages. A small imaginary one counts as real, and any under 50 cm⁻¹ is raised to that. Estimated vibrations come from a rule of ours, which turns a gas's rigid motions into soft vibrations and is fitted to calculated ones, so their prefactors are only typical ones. On 919 calculated states, most of them outside that fit, it misses the free energy's thermal part by 12% on average (about 13-fold in a rate at 280 °C), and by far more with bulky ligands, so it's shifted to match a like calculated state where there is one. Every site is taken to cover 0.2 nm², to match the calculated one, to ignore its neighbours and to trap each molecule that strikes it while it's empty. Desorption follows from that by detailed balance. “At once” marks a constant over kT/h, about 10¹³ s⁻¹, where this theory fails and no spread is given. A reaction's rate is how fast an unreacted site is converted for good, if that were its only reaction. A product can fall back until its by-product leaves, or until a further step uses it up, which is assumed to take a second. Only the time that a site spends unreacted is counted, so a rate can exceed that step's. The rate includes the wait for a molecule, so it can't exceed the collisions, and methods that all reach that limit may still differ on the barrier. Tunnelling, other conformers and a weakly bound molecule's free gliding are left out, so the spread isn't the whole error. These are single steps on an ideal face, and not rates of growth.", "celsius": [150, 250, 350, 450], "gas_pressure_Pa": 10, "log10_collisions_with_a_site_per_second": [5.3, 5.2, 5.2, 5.1], "the_whole_molecule": {"vibrations": "calculated", "entropy_of_adsorption_J_per_mol_K_at_250_C_and_1_bar": -80, "desorption": {"log10_prefactor_per_second_at_250_C": 13.2, "arrhenius_activation_energy_eV_at_250_C": {"r²SCAN+rVV10": 0.03, "rev-vdW-DF2": 0.07, "optB88-vdW": 0.09, "HSE06-D3(BJ)": 0.06}, "log10_rate_constant_per_second": {"r²SCAN+rVV10": [12.8, 12.9, 12.9, 12.9], "rev-vdW-DF2": [12.3, 12.5, 12.6, 12.6], "optB88-vdW": [12.1, 12.3, 12.4, 12.5], "HSE06-D3(BJ)": [12.4, 12.6, 12.7, 12.7], "spread": [0.7, 0.6, 0.5, 0.4]}}, "log10_share_of_sites_taken_if_it_did_not_react": {"r²SCAN+rVV10": [-7.5, -7.7, -7.7, -7.8], "rev-vdW-DF2": [-7.0, -7.3, -7.4, -7.5], "optB88-vdW": [-6.8, -7.1, -7.3, -7.4], "HSE06-D3(BJ)": [-7.2, -7.4, -7.5, -7.6], "spread": [0.7, 0.6, 0.4, 0.4]}}, "reactions": [{"equation": "Ru(chd)* + H₂ → Ru(H₂)* + chd, with the co-reactant's H–H bond parted", "vibrations": "calculated and estimated", "over_its_transition_state_from_the_bound_molecule": {"log10_prefactor_per_second_at_250_C": 10.3, "arrhenius_activation_energy_eV_at_250_C": {"r²SCAN+rVV10": 1.53, "rev-vdW-DF2": 1.56, "optB88-vdW": 1.56, "HSE06-D3(BJ)": 1.49}, "log10_rate_constant_per_second": {"r²SCAN+rVV10": [-7.9, -4.4, -2.1, -0.4], "rev-vdW-DF2": [-8.3, -4.7, -2.3, -0.6], "optB88-vdW": [-8.3, -4.7, -2.3, -0.6], "HSE06-D3(BJ)": [-7.5, -4.0, -1.8, -0.1], "spread": [0.8, 0.7, 0.5, 0.5]}}, "log10_chance_that_a_colliding_molecule_reacts_before_it_leaves": {"r²SCAN+rVV10": [-20.7, -17.3, -15.0, -13.3], "rev-vdW-DF2": [-20.6, -17.2, -14.9, -13.2], "optB88-vdW": [-20.4, -17.0, -14.8, -13.1], "HSE06-D3(BJ)": [-20.0, -16.6, -14.4, -12.8], "spread": [0.7, 0.7, 0.6, 0.5]}, "log10_rate_per_site_per_second_if_it_were_the_only_reaction": {"r²SCAN+rVV10": [-15.5, -12.1, -9.8, -8.2], "rev-vdW-DF2": [-15.3, -12.0, -9.7, -8.1], "optB88-vdW": [-15.1, -11.8, -9.6, -8.0], "HSE06-D3(BJ)": [-14.7, -11.4, -9.2, -7.7], "spread": [0.8, 0.7, 0.6, 0.5]}}, {"equation": "Ru(chd)* + H₂ → RuH(chd·H)*", "note": "By r²SCAN+rVV10 at 150 °C its product mostly falls back, so its rate rests on the assumed further step, and would be higher if that is quicker.", "vibrations": "calculated", "over_its_transition_state_from_the_bound_molecule": {"log10_prefactor_per_second_at_250_C": 10.4, "arrhenius_activation_energy_eV_at_250_C": {"r²SCAN+rVV10": 0.39, "rev-vdW-DF2": 0.64, "optB88-vdW": 0.71, "HSE06-D3(BJ)": 0.29}, "log10_rate_constant_per_second": {"r²SCAN+rVV10": [5.8, 6.7, 7.3, 7.7], "rev-vdW-DF2": [2.8, 4.3, 5.3, 6.0], "optB88-vdW": [2.0, 3.6, 4.7, 5.5], "HSE06-D3(BJ)": [6.9, 7.6, 8.1, 8.4], "spread": [4.9, 4.0, 3.4, 2.9]}}, "log10_reverse_rate_constant_per_second": {"r²SCAN+rVV10": [12.0, 12.3, 12.5, 12.6], "rev-vdW-DF2": [12.1, 12.3, 12.5, 12.6], "optB88-vdW": [11.9, 12.2, 12.4, 12.5], "HSE06-D3(BJ)": [11.4, 11.7, 12.0, 12.2], "spread": [0.7, 0.6, 0.5, 0.4]}, "log10_rate_of_first_reaching_its_product_per_site_per_second": {"r²SCAN+rVV10": [-1.7, -0.9, -0.4, 0.0], "rev-vdW-DF2": [-4.2, -3.0, -2.1, -1.5], "optB88-vdW": [-4.8, -3.5, -2.5, -1.9], "HSE06-D3(BJ)": [-0.2, 0.2, 0.6, 0.8], "spread": [4.6, 3.7, 3.1, 2.7]}, "log10_rate_per_site_per_second_if_it_were_the_only_reaction": {"r²SCAN+rVV10": [-13.7, -13.2, -12.9, -12.6], "rev-vdW-DF2": [-16.3, -15.3, -14.6, -14.1], "optB88-vdW": [-16.7, -15.6, -14.9, -14.4], "HSE06-D3(BJ)": [-11.6, -11.5, -11.4, -11.4], "spread": [5.1, 4.1, 3.5, 3.0]}}]}, "notes_on_the_results": {"doubts": ["The face has rearranged under the bound molecule, in that 1 of its Co–O bonds parted. The binding includes that, and no barrier to it was searched for."]}, "run_times": ["r²SCAN+rVV10 relaxation in our DFT code, with the learned potential PET-MAD, given Zn for Co, choosing the steps, 12 runs (123 to 137 atoms): 306 to 1,006 s each on 16 vCPUs (AMD EPYC, Intel Xeon).", "r²SCAN+rVV10 single point in our DFT code, with a search for lower electronic states, 28 runs (123 to 137 atoms): 237 to 1,195 s each on 16 vCPUs (AMD EPYC, Intel Xeon).", "r²SCAN+rVV10 relaxation of a molecule in our DFT code, with the learned potential PET-MAD choosing the steps, 2 runs (2 to 14 atoms): 13 to 22 s each on 8 vCPUs (AMD EPYC).", "r²SCAN+rVV10 single point of a molecule in our DFT code, with a search for lower electronic states, 2 runs (2 to 14 atoms): 18 to 37 s each on 8 vCPUs (AMD EPYC).", "search for the step's paths with the learned potential PET-MAD and D3(BJ), 2 runs (137 atoms): 3,691 to 6,031 s each on 16 vCPUs (Intel Xeon).", "first guesses at the step's saddles with the learned potential PET-MAD and D3(BJ), 2 runs (137 atoms): 389 to 429 s each on 16 vCPUs (AMD EPYC).", "searches for saddles and their ends with a learned potential, and not DFT, 6 runs (137 atoms): 3 to 201 s each on one shared H100.", "turning groups about their bonds, with no energies, 2 runs: 3 s each on 4 vCPUs (AMD EPYC).", "checks of the proposed structures with the learned potential PET-MAD and D3(BJ), 2 runs (137 atoms): 367 to 853 s each on 8 vCPUs (AMD EPYC).", "r²SCAN+rVV10 search for saddles and their ends in our DFT code, with the learned potential PET-MAD, given Zn for Co, choosing the steps, 10 runs (137 atoms): 2,593 to 26,316 s each on 16 vCPUs (AMD EPYC, Intel Xeon).", "anneals by molecular dynamics, and relaxations with a learned potential, and not DFT, 3 runs (123 to 137 atoms): 16 to 55 s each on one shared H100.", "rev-vdW-DF2 single point of a molecule in our DFT code, with a search for lower electronic states, 2 runs (2 to 14 atoms): 10 to 25 s each on 8 vCPUs (AMD EPYC).", "optB88-vdW single point of a molecule in our DFT code, with a search for lower electronic states, 2 runs (2 to 14 atoms): 10 to 28 s each on 8 vCPUs (AMD EPYC).", "HSE06-D3(BJ) single point of a molecule in our DFT code, with a search for lower electronic states, 2 runs (2 to 14 atoms): 9 to 35 s each on 8 vCPUs (AMD EPYC).", "rev-vdW-DF2 single point in our DFT code, with a search for lower electronic states, 2 runs (123 to 135 atoms): 161 to 172 s each on 16 vCPUs (AMD EPYC, Intel Xeon).", "optB88-vdW single point in our DFT code, with a search for lower electronic states, 2 runs (123 to 135 atoms): 132 to 188 s each on 16 vCPUs (AMD EPYC, Intel Xeon).", "HSE06-D3(BJ) single point in our DFT code, with a search for lower electronic states, 2 runs (123 to 135 atoms): 2,515 to 2,981 s each on 16 vCPUs (Intel Xeon).", "rev-vdW-DF2 single points on 4 structures in our DFT code, with a search for lower electronic states, 2 runs (137 atoms): 711 to 935 s each on 16 vCPUs (Intel Xeon).", "optB88-vdW single points on 4 structures in our DFT code, with a search for lower electronic states, 2 runs (137 atoms): 520 to 737 s each on 16 vCPUs (AMD EPYC).", "HSE06-D3(BJ) single points on 4 structures in our DFT code, with a search for lower electronic states, 2 runs (137 atoms): 12,423 to 12,574 s each on 16 vCPUs (Intel Xeon).", "rev-vdW-DF2 single points on 3 structures in our DFT code, with a search for lower electronic states (137 atoms): 417 s on 16 vCPUs (AMD EPYC).", "optB88-vdW single points on 3 structures in our DFT code, with a search for lower electronic states (137 atoms): 351 s on 16 vCPUs (AMD EPYC).", "HSE06-D3(BJ) single points on 3 structures in our DFT code, with a search for lower electronic states (137 atoms): 3,936 s on 16 vCPUs (AMD EPYC).", "r²SCAN+rVV10 force constants by finite differences in our DFT code, 9 runs (135 to 137 atoms): 697 to 5,772 s each on 16 vCPUs (AMD EPYC, Intel Xeon).", "r²SCAN+rVV10 force constants by finite differences in our DFT code (2 atoms): 25 s on 8 vCPUs (AMD EPYC)."]}